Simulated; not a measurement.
{"formula": "Y3Cu3Ga8", "space_group": "Immm", "property": "electric field gradients and quadrupole couplings", "method": {"name": "r²SCAN", "program": "dft", "known_error": "In our tests on 74 crystals, 83 quadrupole couplings of various elements lay typically 10% from the measured ones, and within 25% four times in five, though small ones can be far off."}, "notes": ["The gradients are for atoms at rest. Vzz is the tensor's principal value of largest size. A coupling is the size of eQVzz/h, for the isotope's tabulated quadrupole moment Q (Stone, IAEA, INDC(NDS)-0833, 2021). A site's number counts its element's sites in the structure's order."], "caution": "Some of these results are doubtful; see the notes after them.", "structure": {"cell": {"a": 4.204, "b": 9.362, "c": 12.324}, "sites": [["Y", "2a", 0, 0, 0], ["Y", "4i", 0, 0, 0.3042], ["Cu", "2d", 0.5, 0, 0.5], ["Cu", "4h", 0, 0.192, 0.5], ["Ga", "8l", 0, 0.2885, 0.1292], ["Ga", "8l", 0, 0.3644, 0.3445]], "relaxed_in": "r²SCAN", "starting_structure": "a calculated one from the Alexandria database"}, "values": {"sites": {"Y1": {"Vzz_1e21_V_per_m2": -2.65, "asymmetry": 0.8}, "Y2": {"Vzz_1e21_V_per_m2": 3.88, "asymmetry": 0.4}, "Cu1": {"Vzz_1e21_V_per_m2": 2.4, "asymmetry": 0.21, "Vzz_axis": "along b", "isotope": "63Cu", "quadrupole_coupling_size_MHz": 12.8, "highest_NQR_line_MHz": 6.43}, "Cu2": {"Vzz_1e21_V_per_m2": 0.93, "asymmetry": 0.53, "Vzz_axis": "along c", "isotope": "63Cu", "quadrupole_coupling_size_MHz": 4.97, "highest_NQR_line_MHz": 2.6}, "Ga1": {"Vzz_1e21_V_per_m2": 4.89, "asymmetry": 0.81, "isotope": "69Ga", "quadrupole_coupling_size_MHz": 20.2, "highest_NQR_line_MHz": 11.2}, "Ga2": {"Vzz_1e21_V_per_m2": 3.0, "asymmetry": 0.16, "isotope": "69Ga", "quadrupole_coupling_size_MHz": 12.4, "highest_NQR_line_MHz": 6.23}}}, "ground_state": {"method": "r²SCAN", "program": "dft", "energy_above_hull_meV_per_atom": 35, "magnetic_order": "none"}, "notes_on_the_results": {"notes": ["By Löwdin's projections, Cu1's d orbitals hold 9.71 electrons, and dxy + dx²−y² − (dxz + dyz)/2 − dz² is +0.05, with z along the axis of Vzz; Cu2's d orbitals hold 9.70 electrons, and dxy + dx²−y² − (dxz + dyz)/2 − dz² is +0.04, with z along the axis of Vzz. These counts move charge from anions to cations, so they compare only between sites with like neighbours, and to about 0.03 electron. A positive imbalance makes Vzz more positive, but uneven p orbitals, which aren't counted, often outweigh it.", "At Y1, Y2, Ga1 and Ga2, a coarser mesh of k-points may change the gradient by up to a quarter, or by 0.04 × 10²¹ V/m² where it is small.", "Where the asymmetry is near 1, Vzz's sign and axis say little."]}, "run_times": {"this_property": ["r²SCAN single point with electric field gradients, 2 runs (14 atoms): 15 s (400 k-points) and 21 s (864 k-points) on 16 vCPUs (AMD EPYC).", "r²SCAN single point (14 atoms, 400 k-points): 22 s on 16 vCPUs (AMD EPYC).", "Together these used 15 vCPU-minutes."]}}